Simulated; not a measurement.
{"formula": "SnS2", "space_group": "Fd-3m", "property": "point defect", "of": {"defect": "interstitial H"}, "method": {"name": "HSE06 supercell at one k-point, with the atoms held where r²SCAN left them after a search in PBEsol, and corrected for its size", "program": "VASP 6.6.1, with our DFT code for the band gap and the permittivities, and pydefect 0.10.1 for the correction", "known_error": "Hydrogen's levels were 0.09 eV from measured ones on average in eight semiconductors."}, "notes": ["Charges from +1 to −1 were calculated, in a supercell of 48 atoms whose images lie 10.4 Å apart. There, at one mean-value k-point, away from Γ, VASP relaxed ten defect structures with PBEsol, and then, with r²SCAN, the best at each charge that the defect held. A relaxation stops, often at its first step in the second functional, once it is predicted to gain under 4 meV more in the first or 8 meV in the second, and that gain is counted. One that runs out of steps may have up to 50 meV left. The size correction (after Kumagai and Oba) uses a static permittivity of 12.6.", "VASP then ran HSE06 on four of the defect's structures and on the perfect cell, with the atoms held. Those are the states that were stable in r²SCAN or might become so, and the hybrid hasn't tested any other charge. The valence-band top is the perfect cell's highest level, moved by r²SCAN's step from its k-point to the true top, and the gap of 2.1 eV is HSE06's by our DFT code. These values leave out spin–orbit coupling, which hardly changes the ground state's gap.", "Only the nearest neighbours are listed, so longer bonds may be left out.", "A shallow level's depth isn't the hybrid's own, since the model takes its mass and permittivity from the study in r²SCAN.", "The remaining notes are on the crystal's structure and ground state.", "The gap in r²SCAN is typically 20 to 30% too narrow, by our tests."], "caution": "Some of these results are doubtful; see the notes after them.", "values": {"host_band_gap_eV": 2.08, "stable_charges": [1, 0], "transition_levels": [{"charges": "+1/0", "above_valence_band_eV": 2.03, "below_conduction_band_eV": 0.04, "kind": "shallow donor"}]}, "structure": {"origin_choice": 2, "cell": {"a": 10.44}, "sites": [["Sn", "16c", 0, 0, 0], ["S", "32e", 0.2469, 0.2469, 0.2469]], "relaxed_in": "r²SCAN", "starting_structure": "a calculated one from the Materials Project"}, "ground_state": {"method": "r²SCAN", "program": "our DFT code", "energy_above_hull_meV_per_atom": 0, "magnetic_order": "none"}, "notes_on_the_results": {"notes": ["As the Fermi level rises through the gap, the defect's charge goes from +1 to 0. (+1/0) is shallow: no deeper state of its electron was found, and a hydrogen-like model with a calculated band mass of 0.5 free-electron masses binds it by roughly 0.043 eV. No negative state was found to be stable in the gap (though the crossing (+1/−1) lies only 0.11 eV inside the conduction band).", "Counting from the valence-band top, the study from r²SCAN's energies, in the same gap, has (+1/0) shallow, about 0.043 eV from the conduction-band bottom by a hydrogen-like model.", "At a charge of +1, it has 1 S at 1.37 Å.", "Another form of this crystal is 4 meV per atom lower, so this one may be unstable to a distortion that this supercell can't hold."]}, "run_times": {"this_property": ["Our DFT code, HSE06 single point (12 atoms, 3×3×3 k-mesh): 15 s on 16 vCPUs (AMD EPYC).", "Our DFT code, HSE06 single point with band energies (12 atoms, 3×3×3 k-mesh, bands at 1 k-point): 16 s on 16 vCPUs (AMD EPYC).", "Our DFT code, r²SCAN single point with band energies (12 atoms, 4×4×4 k-mesh, bands at 4 k-points): 7 s on 4 vCPUs (Intel Xeon 6975P-C).", "Our DFT code, r²SCAN DFPT Γ-point phonons, permittivity and Born charges with their ground state (12 atoms, 4×4×4 k-mesh, further k-points of its own for the field's response): 62 s on 4 vCPUs (Intel Xeon 6975P-C).", "pydefect, finite-size charge corrections, 13 runs: 2 to 3 s each on 4 vCPUs, summing to 28 s.", "Its runs, timed or not, include those on the perfect crystal, and the semilocal search for the defect's structures."]}}